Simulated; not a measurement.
{"formula": "RbHoO2", "space_group": "R-3m", "property": "relaxed structure and formation energy", "method": {"name": "r²SCAN", "program": "our DFT code", "known_error": "On compounds of trivalent lanthanides with 4f in the core in our tests, it missed measured volumes by 1.5% and five formation enthalpies by 0.1 eV per atom on average. Its competing phases and elements may have used any of our builds. Put on one zero, their energies agreed within 0.13 meV per atom in nine of ten, but about one magnetic run in fifty ended in another state."}, "notes": ["A learned potential took the relaxation's first steps, and DFT finished it. No distortion of lower symmetry was looked for, except any that an order of spins or orbitals brings, so the crystal may be unstable against one.", "The hull is built from a list of measured and predicted phases of these elements, in the same method. Most of those were relaxed by a learned potential and then loosely by DFT, which in a few left the potential's cell as it was.", "The formation energy is relative to bcc Rb, hcp Ho (taken without spin, though weak 5d moments would lower that metal by about 20 meV per atom in r²SCAN with 4f frozen) and O₂ molecules.", "Ho is calculated as trivalent, with its 4f electrons held in the core, so their moment and levels are left out. Its PAW file is pslibrary's, regenerated with an added f projector that was set by agreement with VASP.", "Holding 4f in the core leaves false steps in formation energy from one lanthanide to the next. In our tests against measurement, and relative to La₂O₃, the sesquioxides in plain r²SCAN are bound too weakly by 0.4 eV for each Pr, 0.25 for Nd and 0.1 for Sm, and too strongly by up to 0.1 for Tb to Er and 0.2 for Tm. Gd's and Lu's, with 4f in the valence, are 0.15 and 0.2 too weak on that scale. The steps are smaller in alloys. The energy above the hull mostly cancels these steps. A frozen 4f shell overstates the lanthanides' contraction. In our r²SCAN tests against measured cells, insulators' volumes were typically 2% too large with Pr or Nd and 1 to 2% too small with Dy to Tm, against 0.5% too large with Y, La or Lu.", "The gap in r²SCAN is usually too narrow, but the 4f levels that are left out, above all Pr's and Tb's, can really lie inside a wide gap, and make the real one narrower still."], "caution": "Some of these results are doubtful; see the notes after them.", "structure": {"cell": {"a": 3.456, "c": 19.498}, "sites": [["Rb", "3a", 0, 0, 0], ["Ho", "3b", 0, 0, 0.5], ["O", "6c", 0, 0, 0.225]], "relaxed_in": "r²SCAN", "before_relaxation": {"source": "a measured one from the Crystallography Open Database", "space_group": "R-3m", "cell": {"a": 3.46, "c": 19.4}, "sites": [["Rb", "3a", 0, 0, 0], ["Ho", "3b", 0, 0, 0.5], ["O", "6c", 0, 0, 0.223]]}}, "values": {"formation_energy_eV_per_atom": -2.997, "energy_above_hull_meV_per_atom": 0, "band_gap_eV": 4.11, "gap_is_direct": false, "least_direct_gap_eV": 4.3, "density_g_per_cm3": 6.98, "volume_Å3_per_atom": 16.81, "magnetic_order_without_4f_moments": "none", "dimensions_of_bonding": 3, "is_polar": false, "nearest_neighbours_Å": {"Ho–O": 2.3, "Rb–O": 2.91}, "neighbours": {"Rb": "6 O at 2.91 Å", "Ho": "6 O at 2.30 Å [HoO₆ octahedron, angles 82 to 98°]", "O": "3 Ho at 2.30 Å and 3 Rb at 2.91 Å"}, "shortest_distances_of_other_pairs_Å": {"Rb–Rb": 3.46, "Ho–Ho": 3.46, "Rb–Ho": 3.81}, "lowest_mixture_of_other_formulas": [{"formula": "Ho2O3", "space_group": "Ia-3", "share_of_atoms": 0.5, "formation_energy_eV_per_atom": -3.946, "structure_is_from": "the Materials Project"}, {"formula": "Rb5HoO4", "space_group": "Pmmn", "share_of_atoms": 0.5, "formation_energy_eV_per_atom": -1.828, "structure_is_from": "Alexandria"}], "energy_above_that_mixture_meV_per_atom": -109}, "measured": ["Measured at an unlisted temperature: a = 3.460 Å and c = 19.400 Å (Seeger and Hoppe, Zeitschrift für anorganische und allgemeine Chemie 365, 22, 1969; COD 1528049). The relaxed volume is 0.3% larger. In the measured cell, the relaxed fractional coordinates put every atom within 0.04 Å of its measured place.", "Measured: volume 16.76 Å³/atom (diffraction)."], "notes_on_the_results": {"notes": ["Through its 6 O, Ho shares edges with 6 Ho. That count leaves out Rb.", "Another structure of this formula, one built by analogy with a form of CsHoO₂, in space group P6_3/mmc, lies 2 meV per atom below the crystal, which counts as a tie, and has nearly the same volume.", "The relaxed crystal is itself among the listed phases, one from the Materials Project, and the Materials Project or the COD lists a sample in its space group.", "No moments survive from a start with parallel spins.", "The band gap is indirect, from Γ to the zone-boundary point k = (0, 0.5, 1). The least direct gap lies at the zone-boundary point k = (0, 0.5, 1). Here k is in the reciprocal axes of the conventional cell."]}, "run_times": {"relaxation_and_ground_state": ["Our DFT code, r²SCAN single point, 2 runs (4 atoms): 5 s (196 k-points, spin-polarised) and 7 s (578 k-points) on 4 vCPUs (AMD EPYC).", "Our DFT code, r²SCAN relaxation (4 atoms, 196 k-points, 5 steps): 6 s on 4 vCPUs (AMD EPYC).", "Our DFT code, r²SCAN single point with band energies, 2 runs (4 atoms, 196 k-points): 6 s (bands at 99 k-points) and 6 s (bands at 19 k-points) on 4 vCPUs (AMD EPYC).", "Together these used 2.0 vCPU-minutes."]}}